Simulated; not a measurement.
{"formula": "Ti2PdCu", "space_group": "P4/mmm", "property": "Bader charges", "method": {"name": "r²SCAN, with Bader's analysis of the density", "program": "our DFT code", "known_error": "In our tests on over 100 crystals, our DFT code's and VASP's mean charges of an element differed by 0.01 e in the median, and by about 0.3 e at most, in perchlorates, where our DFT code's match a calculation with all the electrons."}, "notes": ["A Bader charge is not an oxidation state: in a salt it's usually smaller, and in an alloy it also counts how the atoms share the space.", "Our own script averages the atoms' charges, and gives any maximum of the density on a bond between two like atoms of a non-metal or metalloid to those atoms.", "Electrons between the atoms, as in an electride, count as an atom's unless the density has a maximum there.", "The remaining notes are on the crystal's structure and ground state.", "r²SCAN can give a metal moments that are too large, or that the real one lacks, and can choose the wrong order."], "structure": {"cell": {"a": 3.903, "c": 3.885}, "sites": [["Ti", "2e", 0, 0.5, 0.5], ["Pd", "1a", 0, 0, 0], ["Cu", "1c", 0.5, 0.5, 0]], "relaxed_in": "r²SCAN", "starting_structure": "a calculated one from the Alexandria database"}, "values": {"mean_charges_e": {"Ti": 1.14, "Pd": -1.44, "Cu": -0.84}, "mean_basin_volumes_Å3": {"Ti": 11.2, "Pd": 20.8, "Cu": 16.1}}, "ground_state": {"method": "r²SCAN", "program": "our DFT code", "energy_above_hull_meV_per_atom": 72, "magnetic_order": "antiferromagnetic"}, "run_times": {"this_property": ["Our DFT code, r²SCAN single point with Bader charges (8 atoms, 1,728 k-points, spin-polarised): 34 s on 16 vCPUs (Intel Xeon)."]}}